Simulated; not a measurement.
{"formula": "AuSn2Te", "space_group": "R3m", "property": "Mössbauer parameters", "of": {"nucleus": "119Sn"}, "method": {"name": "r²SCAN+rVV10", "program": "dft", "known_error": "In our tests its isomer shifts missed 27 measured ones by 0.12 mm/s on average, and its splittings were typically a quarter off, and too large for tin(II)."}, "notes": ["The parameters are for atoms at rest. Velocities are for the γ ray of 23.87 keV. The splitting has the sign of eQVzz, for the excited level's tabulated quadrupole moment Q of −132 mb (Stone, IAEA, INDC(NDS)-0833, 2021). A site's number counts its element's sites in the structure's order.", "The isomer shift is against CaSnO₃ or SnO₂, from the density at the nucleus by a straight line that is fitted to the measured shifts of 27 sites. How well it ranks similar crystals hasn't been tested.", "Spin–orbit coupling is left out, which can move the gradients at and beside Au, Sn and Te. In our tests it moved some heavy elements' by next to nothing, and Bi's in Bi₂Se₃ by over half."], "values": {"sites": {"Sn1": {"isomer_shift_mm_per_s": 2.77, "quadrupole_splitting_mm_per_s": -0.07, "Vzz_1e21_V_per_m2": 0.8, "asymmetry": 0, "Vzz_axis": "along c"}, "Sn2": {"isomer_shift_mm_per_s": 2.65, "quadrupole_splitting_mm_per_s": -0.1, "Vzz_1e21_V_per_m2": 1.25, "asymmetry": 0, "Vzz_axis": "along c"}}, "mean_isomer_shift_mm_per_s": 2.71}, "structure": {"cell": {"a": 4.022, "c": 22.499}, "sites": [["Au", "3a", 0, 0, 0], ["Sn", "3a", 0, 0, 0.4055], ["Sn", "3a", 0, 0, 0.595], ["Te", "3a", 0, 0, 0.17]], "relaxed_in": "r²SCAN+rVV10", "starting_structure": "a calculated one from the Alexandria database"}, "ground_state": {"method": "r²SCAN+rVV10", "program": "dft", "energy_above_hull_meV_per_atom": 107, "magnetic_order": "none"}, "notes_on_the_results": {"notes": ["By Löwdin's projections, Sn1's valence shell holds 1.78 s and 2.33 p electrons, of which the p orbital along the axis of Vzz holds 0.77 electrons, and the two across it 0.78 each on average; Sn2's valence shell holds 1.74 s and 2.38 p electrons, of which the p orbital along the axis of Vzz holds 0.78 electrons, and the two across it 0.80 each on average. These counts move charge from anions to cations, so they compare only between sites with like neighbours, and to about 0.03 electron. In our tests an imbalance of under 0.2 electron followed the gradient poorly. In a few test crystals an s electron was worth about +3.6 mm/s of shift, and a p electron −0.4."]}, "run_times": {"this_property": ["r²SCAN+rVV10 single point with electric field gradients, 2 runs (4 atoms): 19 s (4,000 k-points) and 51 s (10,800 k-points) on 16 vCPUs (Intel Xeon).", "r²SCAN+rVV10 single point (4 atoms, 2,646 k-points): 57 s on 4 vCPUs (Intel Xeon).", "Together these used 22 vCPU-minutes."]}}